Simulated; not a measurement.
{"formula": "ScIr", "space_group": "Pm-3m", "property": "electron–phonon coupling and superconductivity", "method": {"name": "Harmonic phonons and their coupling to the electrons by linear response in PBEsol, with spin–orbit coupling, and then the isotropic Eliashberg equations, with an assumed μ* of 0.13, the conventional value (arXiv:cond-mat/9604124), which we take at the phonons' root mean square energy", "program": "dft", "known_error": "In our tests on 11 heavy superconductors it gave 0.4 to 3.4 times the measured transition temperatures, and typically 0.8 times."}, "notes": ["The mesh of phonons stands for a supercell 14 Å wide. The electrons' smearing of 0.4 eV, with which the phonons were calculated, can hide a weak charge-density wave. For the sums over the Fermi surface, the phonons and their coupling were interpolated onto a much denser mesh.", "A transition temperature of zero means that none was found down to 0.1 K.", "It's in PBEsol since we don't run r²SCAN's linear response with spin–orbit coupling."], "caution": "Some of these results are doubtful; see the notes after them.", "values": {"electron_phonon_coupling_lambda": 0.04, "lambda_by_the_element_that_moves": {"Sc": 0.02, "Ir": 0.02}, "three_lowest_branches_share_of_lambda_percent": 60, "most_strongly_coupled_share_of_the_zone_that_gives_half_of_lambda_percent": 8, "superconducting_temperature_K": 0.0, "superconducting_temperature_at_other_mu_star_K": {"0.10": 0, "0.16": 0}, "superconducting_temperature_anisotropic_K": 0.0, "sommerfeld_coefficient_with_phonon_enhancement_mJ_per_K2_per_mol_of_formula_units": 0.89, "states_of_both_spins_at_fermi_level_per_eV_per_atom": 0.18, "plasma_energy_eV": 3.0, "root_mean_square_fermi_speed_1e6_m_per_s": 0.55, "coupling_weighted_logarithmic_mean_phonon_energy_meV": 13, "coupling_weighted_root_mean_square_phonon_energy_meV": 23, "lambda_times_mean_square_phonon_energy_meV2": 20, "phonon_energy_below_which_half_of_lambda_lies_meV": 14, "highest_phonon_energy_meV": 43}, "structure": {"cell": {"a": 3.212}, "sites": [["Sc", "1a", 0, 0, 0], ["Ir", "1b", 0.5, 0.5, 0.5]], "relaxed_in": "r²SCAN", "starting_structure": "a measured one from the Crystallography Open Database"}, "ground_state": {"method": "r²SCAN", "program": "dft", "energy_above_hull_meV_per_atom": 0, "magnetic_order": "none"}, "notes_on_the_results": {"notes": ["The values aren't for the structure given, but for the one to which it relaxes again in PBEsol without spin–orbit coupling, where its volume is 2.1% smaller.", "With an eighth of the points on the mesh for the Fermi surface, λ comes out 1% lower. The full mesh's density of states is within 3% of the converged one. The phonons' own mesh wasn't refined. At q = (0.5, 0, 0) and q = (0.5, 0.5, 0) in the reciprocal axes of the cell that is given, where a distortion would double the primitive cell, the phonons are merely interpolated, so an instability there could be missed."]}, "run_times": {"this_property": ["PBEsol single point (2 atoms, 256 k-points): 4 s on 4 vCPUs (Intel Xeon).", "PBEsol relaxation, 2 runs (2 atoms): 9 s (2,916 k-points, 5 steps) and 15 s (6,912 k-points, 4 steps) on 4 vCPUs (Intel Xeon).", "PBEsol+SOC DFPT electron–phonon coupling with its ground state, Boltzmann resistivity and Eliashberg equations (2 atoms, 1,458 k-points, 54-point q-mesh, 35,152-point fine k- and q-mesh): 9.9 min on 60 vCPUs (Intel Xeon).", "Together these used 10 vCPU-hours."]}}